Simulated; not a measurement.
{"formula": "CaSiO3", "space_group": "C2/c", "property": "point defect", "of": {"defect": "Li on Ca's site", "site": ["Ca", "8f", 0.0869, 0.2407, 0.499]}, "method": {"name": "HSE06 supercell at one k-point, with the atoms held where r²SCAN left them after a search in PBEsol, and corrected for its size", "program": "VASP 6.6.1, with our DFT code for the band gap and the permittivities, and pydefect 0.10.1 for the correction", "known_error": "Only two deep acceptors' levels were checked, which were 0.06 and 0.13 eV deeper than measured; it binds localised holes less deeply than our study in r²SCAN, by up to 2 eV in the widest gaps."}, "notes": ["Charges from +1 to −1 were calculated, in a supercell of 90 atoms whose images lie 10.5 Å apart. There, at one mean-value k-point, away from Γ, VASP relaxed eleven defect structures with PBEsol, and then, with r²SCAN, the best at each charge that the defect held. A relaxation stops, often at its first step in the second functional, once it is predicted to gain under 4 meV more in the first or 8 meV in the second, and that gain is counted. One that runs out of steps may have up to 50 meV left. The size correction (after Kumagai and Oba) uses a static permittivity of 7.6 to 10.4 by axis. Of two sites it is on the one that is lowest at a charge of −1, by 0.15 eV in PBEsol. Its other charges were started only there, and on another site its levels may differ.", "Only the nearest neighbours are listed, so longer bonds may be left out.", "The remaining notes are on the crystal's structure and ground state.", "A real form can lie above another if it is made at high pressure or temperature. DFT can also misrank two forms, as r²SCAN puts rutile above anatase, and hcp Co above bcc.", "The gap in r²SCAN is typically 20 to 30% too narrow, by our tests."], "caution": "Some of these results are doubtful; see the notes after them.", "values": {"host_band_gap_eV": 6.54, "stable_charges": [0, -1], "further_charges_may_be_stable": true, "transition_levels": [{"charges": "0/-1", "above_valence_band_eV": 0.85, "below_conduction_band_eV": 5.69}]}, "structure": {"cell": {"a": 11.806, "b": 6.846, "c": 10.513, "beta": 111.26}, "sites": [["Ca", "4c", 0.25, 0.25, 0], ["Ca", "8f", 0.0869, 0.2407, 0.499], ["Si", "4e", 0, 0.8407, 0.25], ["Si", "8f", 0.1281, 0.4528, 0.2447], ["O", "4e", 0, 0.3581, 0.25], ["O", "8f", 0.0499, 0.0558, 0.8948], ["O", "8f", 0.1116, 0.3061, 0.7477], ["O", "8f", 0.1277, 0.4043, 0.096], ["O", "8f", 0.2293, 0.3989, 0.3876]], "relaxed_in": "r²SCAN", "starting_structure": "a measured one from the Crystallography Open Database"}, "ground_state": {"method": "r²SCAN", "program": "our DFT code", "energy_above_hull_meV_per_atom": 17, "magnetic_order": "none"}, "notes_on_the_results": {"notes": ["VASP then ran HSE06 on two of the defect's structures and on the perfect cell, with the atoms held. Those are the states that were stable in r²SCAN or might become so, and the hybrid hasn't tested any other charge. The valence-band top is the perfect cell's highest level, moved by r²SCAN's step from its k-point to the true top, and the gap of 6.5 eV is HSE06's by our DFT code.", "As the Fermi level rises through the gap, the defect's charge goes from 0 to −1. (0/−1) lies 0.85 eV above the valence-band top and 5.69 eV below the conduction-band bottom. No positive state was found to be stable in the gap (but no starting structure put a second hole into the first one's distortion).", "Counting from the valence-band top, the study from r²SCAN's energies, in the same gap, has (0/−1) at 1.85 eV. That study's energy at a charge of 0 isn't plain r²SCAN's, whose self-interaction tends to spread a carrier. The trapped hole's energy is taken from its orbital, as calculated in the same structure without that carrier.", "At a charge of −1, it has 4 O at 1.89 to 2.53 Å, where Ca had 8 O at 2.27 to 2.61 Å (of which 4 O are now 3.09 to 3.46 Å away), and lies 0.8 Å off the site. At a charge of 0, with one unpaired electron and 77% of the atoms' spin on one O, it has 4 O at 1.88 to 2.48 Å, where Ca had 8 O at 2.27 to 2.61 Å (of which 4 O are now 3.15 to 3.46 Å away), and lies 0.9 Å off the site.", "With self-interaction taken out, the study in r²SCAN traps a hole 1.85 eV from the valence-band top, at a charge of 0. Methods can differ by half an eV or more on such a carrier, even on one structure.", "HSE06 often makes so wide a gap too narrow, by a few tenths of an eV or, in the widest, by over 2 eV, so levels may lie further from one edge or both than is given, and one just inside the true gap may be missed.", "The remaining notes are on the crystal's structure and ground state.", "The crystal lies 17 meV per atom above another structure of this formula, a measured one (COD 9005777) in space group P-1."]}, "run_times": {"this_property": ["Our DFT code, r²SCAN single point (30 atoms, 24 k-points): 11 s on 4 vCPUs (AMD EPYC).", "Our DFT code, HSE06 single point with band energies (30 atoms, 15 k-points, bands at 1 k-point): 64 s on 16 vCPUs (AMD EPYC).", "Our DFT code, r²SCAN single point with band energies (30 atoms, 63 k-points, bands at 4 k-points): 11 s on 16 vCPUs (AMD EPYC).", "Our DFT code, r²SCAN DFPT Γ-point phonons, permittivity and Born charges with their ground state (30 atoms, 24 k-points, further k-points of its own for the field's response): 6 s on one H100 GPU.", "pydefect, finite-size charge corrections, 27 runs: 2 to 6 s each on 4 vCPUs (AMD EPYC), summing to 73 s.", "Its runs, timed or not, include those on the perfect crystal, and the semilocal search for the defect's structures."]}}